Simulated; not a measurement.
{"formula": "Ga4SnO7", "space_group": "Pmn2_1", "property": "point defect", "of": {"defect": "Cr on Ga's site", "site": ["Ga", "4b", 0.2441, 0.681, 0.0185]}, "method": {"name": "r²SCAN supercell at one k-point, searched from several starting structures in PBEsol, corrected for its size, and set against HSE06's band edges", "program": "VASP 6.6.1, with our DFT code for the band edges and the permittivity, and pydefect 0.10.1 for the correction", "known_error": "Twenty-nine levels of Ti to Cu, nearly all in tetrahedral semiconductors, were 0.2 eV from measured ones on average, but both in gaps of over 3.5 eV were 0.8 too high; formation energies were 0.5 eV off for Schottky and Frenkel pairs, nearly all in halides, and a like calculation of neutral oxygen vacancies was 0.8 eV off."}, "notes": ["The remaining notes are on the crystal's structure and ground state.", "The gap in r²SCAN is typically 20 to 30% too narrow, by our tests."], "caution": "Some of these results are doubtful; see the notes after them.", "values": {"host_band_gap_eV": 3.9, "stable_charges": [2, 1, 0, -1], "further_charges_may_be_stable": true, "transition_levels": [{"charges": "+2/+1", "above_valence_band_eV": 0.38, "below_conduction_band_eV": 3.52}, {"charges": "+1/0", "above_valence_band_eV": 1.56, "below_conduction_band_eV": 2.34}, {"charges": "0/-1", "above_valence_band_eV": 3.68, "below_conduction_band_eV": 0.22}], "formation_energy_with_fermi_level_at_valence_band_top_eV": {"+2": -0.85, "+1": -0.48, "0": 1.08, "-1": 4.76}, "formation_energy_with_fermi_level_in_mid_gap_eV": 1.08, "growth_for_these_energies": {"favours_the_defect": "most", "chemical_potentials_from_elements_at_0_K_eV": {"Cr": -1.88, "Ga": -1.01}, "in_equilibrium_with": ["the phases into which the crystal would decompose, in its place", "solid Ga₂O₃ from the Materials Project", "solid Cr₂O₃ from the Materials Project"]}, "unpaired_electrons": {"+2": 1, "+1": 2, "0": 3, "-1": 4}, "capture_of_a_carrier": {"charge_before": 1, "captures": "electron", "zero_phonon_line_eV": 2.34, "relaxation_energy_eV": 1.44, "mean_phonon_energy_meV": 60, "huang_rhys_factor": null, "classical_barrier_to_nonradiative_capture_eV": 0.14, "emission_peak_if_radiative_eV": 0.9, "emission_width_at_300_K_eV": 0.76}}, "structure": {"cell": {"a": 12.953, "b": 5.329, "c": 5.065}, "sites": [["Ga", "4b", 0.1195, 0.1704, 0], ["Ga", "4b", 0.2441, 0.681, 0.0185], ["Sn", "2a", 0, 0.6689, 0.3467], ["O", "2a", 0, 0.329, 0.1061], ["O", "4b", 0.1188, 0.8344, 0.0965], ["O", "4b", 0.1425, 0.1784, 0.651], ["O", "4b", 0.2253, 0.3591, 0.1608]], "relaxed_in": "r²SCAN", "starting_structure": "a calculated one from the Alexandria database"}, "ground_state": {"method": "r²SCAN", "program": "our DFT code", "energy_above_hull_meV_per_atom": 95, "magnetic_order": "none"}, "notes_on_the_results": {"notes": ["Charges from +3 to −1 were calculated, in a supercell of 96 atoms whose images lie 10.7 Å apart. There, at one mean-value k-point, away from Γ, VASP relaxed 32 defect structures with PBEsol, and then, with r²SCAN, the best at each charge that the defect held. A relaxation stops, often at its first step in the second functional, once it is predicted to gain under 4 meV more in the first or 8 meV in the second, and that gain is counted. One that runs out of steps may have up to 50 meV left. The size correction (after Kumagai and Oba) uses a static permittivity of 6.7 to 10.3 by axis. Of two sites it is on the one that is lowest at a charge of +3, by 0.49 eV in PBEsol. Its other charges were started only there, and on another site its levels may differ.", "Aligned by the mean electrostatic potential, HSE06's valence-band top lies 0.45 eV below r²SCAN's, and its conduction-band bottom 0.35 eV above r²SCAN's, whose gap is 3.09 eV with the supercell's settings. These values leave out spin–orbit coupling, which hardly changes the ground state's gap. Unless it is said below, a deep level stays put while those edges move, so its depth changes by that edge's shift.", "At a charge of +3, with two unpaired electrons and 49% of the atoms' spin on one Cr, it has 4 O at 1.58 to 1.83 Å, where Ga had 4 O at 1.78 to 1.88 Å, and one Ga atom has moved 1.4 Å away from the defect's site. At a charge of +2, with one unpaired electron and 83% of the atoms' spin on one Cr, it has 4 O at 1.58 to 1.82 Å, where Ga had 4 O at 1.78 to 1.88 Å, and one Ga atom has moved 1.3 Å away from the defect's site. At a charge of +1, with two unpaired electrons and 94% of the atoms' spin on one Cr, it has 4 O at 1.69 to 1.84 Å, where Ga had 4 O at 1.78 to 1.88 Å. At a charge of 0, with three unpaired electrons and 96% of the atoms' spin on one Cr, it has 5 O at 1.82 to 2.10 Å, where Ga had 4 O at 1.78 to 1.88 Å, and lies 0.5 Å off the site, and one O atom has moved 1.0 Å towards the defect's site. At a charge of −1, with four unpaired electrons and 93% of the atoms' spin on one Cr, it has 5 O at 1.96 to 2.23 Å, where Ga had 4 O at 1.78 to 1.88 Å, and lies 0.6 Å off the site, and one O atom has moved 0.8 Å towards the defect's site.", "These energies put the crystal 95 meV per atom above its competing phases of other formulas, so it is taken as level with them, which narrows the chemical potentials' range or fixes them.", "At a charge of +1 the defect can capture an electron from the conduction-band bottom, which frees 2.34 eV. The atoms then move, by 8.8 amu^½ Å in mass-weighted distance, and give 1.44 eV to phonons, so the emission peaks at 0.90 eV. Of that relaxation, 0.27 eV is the correction for the cell's size, mostly for the ions' polarisation beyond it. The motion and its forces are only those within the cell. By the forces that set off that motion, the phonons' mean energy is 60 meV, and so the Huang–Rhys factor is 24. That makes the band 0.69 eV wide at half its height in the cold, and 0.76 eV at 300 K. The two states' parabolas cross 0.14 eV up, which is the classical barrier to capture without light. Any error in HSE06's gap passes into these energies. Stiff modes rule the phonons' mean energy, and far softer ones the atoms' motion, so that Huang–Rhys factor can't be trusted. This isn't the light of a transition within Cr's own d or f shells, which wasn't calculated. In our tests in GaN, this method's emission peaks were 0.15 to 0.9 eV too low.", "At a charge of +3 and +1 at least one starting structure didn't settle, or rearranged the whole cell, and is left out. Where Cr has a partly filled d or f shell, its levels are less sure, since r²SCAN misplaces such a shell.", "At a charge of +3, but for the move of the valence-band top to HSE06's, holes are bound hardly more deeply than in the perfect crystal, if at all, and may lie on the host. So that charge isn't counted. Whether a charge more positive than +2 is stable isn't known, since that turns on an energy that this method can't give.", "These numbers aren't settled, and are only for information. With the Fermi level at the valence-band top, the formation energy came out at −0.90 eV at a charge of +3. Counted from the valence-band top, the runs put the level (+3/+2) at 0.05 eV.", "O₂ is taken as no richer than at 1000 K and 1 bar, and all else is at 0 K. With the Fermi level less than 0.48 eV above the valence-band top its energy is below zero, so it would form until it had pushed the Fermi level back. No growth is in equilibrium with so unstable a crystal. Its own atoms' chemical potentials are on average 0.10 eV higher than those that are used, and one element's may be many times that, which would shift the formation energies, but not the levels.", "The level (+2/+1) lies inside r²SCAN's own valence band, and would leave the gap if it moved with that edge to HSE06's. The level (0/−1) lies inside r²SCAN's own conduction band, and would leave the gap if it moved with that edge to HSE06's. By this method, the last hole at a charge of +2 is bound hardly more deeply, if at all, than one that traps itself in the perfect crystal, which gains 0.60 eV with its self-interaction avoided. So it may belong or pass to the host, and that charge may not be stable. Only the nearest neighbours are listed, so longer bonds may be left out. HSE06 often makes so wide a gap too narrow, by a few tenths of an eV or, in the widest, by over 2 eV, so levels may lie further from one edge or both than is given, and one just inside the true gap may be missed. The edges' error also passes into the formation energies of charged states, and of those with a shallow or localised carrier."]}, "run_times": {"this_property": ["Our DFT code, r²SCAN single point (24 atoms, 36 k-points): 19 s on 4 vCPUs (AMD EPYC).", "Our DFT code, HSE06 single point with band energies (24 atoms, 18 k-points, bands at 1 k-point): 94 s on 16 vCPUs (AMD EPYC).", "Our DFT code, r²SCAN single point with band energies (24 atoms, 64 k-points, bands at 4 k-points): 26 s on 4 vCPUs (AMD EPYC).", "Our DFT code, r²SCAN DFPT Γ-point phonons, permittivity and Born charges with their ground state (24 atoms, 36 k-points, further k-points of its own for the field's response): 2.2 min on 16 vCPUs (AMD EPYC).", "pydefect, finite-size charge corrections, 30 runs: 2 to 4 s each on 4 vCPUs, summing to 82 s.", "Its runs, timed or not, include those on the perfect crystal, and any on an element, but not those behind its hull of competing phases."]}}